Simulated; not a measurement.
{"material": "amorphous SiO₂/largely crystalline HfO₂ with an oxide layer of 50% Nb and 50% Tm, at 10.9×10¹⁴ cations/cm²", "family": "thinner and thicker dipole layers between amorphous silica and largely crystalline hafnia", "design": {"dopant": "Nb", "codopant": "Tm", "share": 50, "cations": 12}, "added_cations_1e14_per_cm2": {"Nb": 5.44, "Tm": 5.44}, "method": "Learned potentials made this structure. NEP89 quenched the two films, and PET-MAD relaxed them, and then, with every mass set to 25 u, melted the middle of the stack at 5000 K, held it at 3200 K for 4.5 ps, cooled it to 1400 K in 9 ps and then to 100 K, and relaxed it. r²SCAN in our DFT code at 500 eV (PAW, Γ point, dipole correction) then relaxed it for up to 12 steps, towards 0.12 eV/Å. Atoms tagged 0 stayed where the potentials put them, and those tagged 2 moved as one body. The undoped stacks' and crystalline oxides' values were calculated beforehand in our DFT code, with the same PAW files. A threshold shift is the vacuum step of a blank, which is the same stack with a layer of HfO₂, less this stack's. The learned potential is poor for open 4f shells, so it melted Lu in place of Tm, and only the DFT relaxation tells the two apart. There Tm is trivalent, with its 4f electrons held in the core, so their levels are left out of the gap. The blank's layer has as many cations as this one. What HSE06 adds to the blank is taken from a blank with eight. No cell was tested for whether bonds still join the silica to the hafnia.", "check_against_measurements": "At this dose the method failed its check. With La, Al and Y, mean shifts from the blank were 0.37 V off, where predicting no shift gives 0.29, though the three came out in the measured order. From the stack with no layer, which wasn't the check's zero, they were 0.20 V off. The measured values were interpolated or scaled from other doses, and the other elements and quantities are unchecked at this one. No measured shift was compared for Nb. No measured shift was compared for Tm.", "limits": "There is no silicon channel, gate metal or fixed charge, and the layer was put at the interface by hand. The potentials have no explicit long-range electrostatics. PET-MAD's energies favour large dipoles more than r²SCAN's do, so it probably exaggerates differences between layers. The slab's free faces can set its gap. The melt's height is fixed by an assumed volume for each oxide, which the added thickness mostly repeats.", "note": "This is one small glass. Its step scatters from glass to glass by 0.6 to 1.2 V, depending on the layer, so only the mean of many is a prediction. A state's shares are as our DFT code divides it among the atoms, and another division would give other shares.", "caution": "Some of these results are doubtful; see the notes after them.", "zero_of_the_shifts": "The blank only adds HfO₂ to HfO₂, which should shift nothing, yet its vacuum step lies 0.41 ± 0.05 V from that of the stack with no layer, for an unknown cause. So the zero of these shifts is unsure by about that much, and those from the blank were mostly more negative than the measured ones. This layer's mean shift is negative from the blank and positive from the stack with no layer, so the calculation doesn't show which way it moves a threshold.", "threshold_shift_of_all_cells_V": {"mean": -0.107, "standard_error": 0.078, "cells": 128, "mean_from_the_stack_with_no_layer": 0.303}, "r2SCAN": {"vacuum_step_hafnia_less_silica_eV": -0.849, "slab_gap_eV": 2.644, "highest_filled_state_shares": {"Si": 0.0, "O": 0.96, "Hf": 0.04, "Tm": 0.0, "Nb": 0.0}, "lowest_empty_state_shares": {"Si": 0.0, "O": 0.32, "Hf": 0.03, "Tm": 0.01, "Nb": 0.63}, "threshold_shift_V": -0.814, "largest_force_left_eV_per_angstrom": 0.11, "dopants": {"Nb": {"effective_coordination_number": 5.09, "oxygen_bond_angstrom": 1.944, "share_of_its_oxygens_on_Si": 0.24, "share_of_its_oxygens_on_Hf": 0.55}, "Tm": {"effective_coordination_number": 5.18, "oxygen_bond_angstrom": 2.205, "share_of_its_oxygens_on_Si": 0.31, "share_of_its_oxygens_on_Hf": 0.52}}, "Si_O_Si_bridges": 39, "oxygens_on_one_Si": 18, "O_O_bonds": 0}, "structure_from_the_learned_potentials": {"cell_angstrom": [10.5, 10.5, 31.0], "elements": "Si O O Si O O O O O O O O O O Si O O O O Si O Si O Si O O O Si O O Si O Si Si O O O O O Si O O Si Si Si Si Si O O O O O O Si Si O O O Si Si Si Si O O O O O O Si Si O O O O O Hf O O Hf Hf O O O Hf Hf O Hf O Hf O O Hf O O O O O O O O O O Hf Hf O Hf O Hf Hf Hf O O Hf O O O O O O O O Hf O O O O O O Hf O O Hf O Hf Hf O Hf O Hf Hf Hf O O O O O Tm Nb O O O Tm O O O O Nb O O Nb Tm Tm Nb O O O O Nb O O Tm Tm O Nb O O O O O O", "tags": "011000001100101101111111010100100110011011101011111001101100001100000110122221121212221222111222221221211121111121112211121121211222111122212122111111111111111111111111111111111111", "positions_angstrom": [[5.218, 5.362, 7.989], [1.287, 6.09, 11.51], [8.21, 4.177, 9.564], [4.324, 3.213, 6.1], [1.137, 1.319, 5.916], [6.629, 0.207, 6.118], [0.399, 10.289, 8.07], [4.559, 6.758, 7.43], [0.405, 4.25, 9.524], [2.564, 0.077, 17.028], [2.836, 3.386, 5.458], [2.194, 7.564, 6.646], [0.753, 8.295, 10.071], [7.838, 1.337, 8.235], [0.979, 2.776, 9.222], [9.566, 6.376, 9.998], [4.456, 1.588, 6.228], [9.09, 9.762, 9.566], [7.464, 8.161, 11.833], [6.913, 1.118, 16.604], [5.415, 5.549, 9.566], [4.407, 9.836, 9.416], [3.579, 0.239, 10.465], [5.246, 3.271, 12.827], [0.028, 6.51, 5.497], [7.114, 0.033, 17.865], [10.154, 7.907, 7.651], [0.152, 7.06, 10.966], [5.563, 3.87, 5.224], [4.366, 4.037, 7.522], [3.033, 1.512, 11.292], [4.326, 9.26, 6.277], [7.028, 4.199, 5.926], [9.501, 4.991, 9.131], [9.982, 7.644, 12.304], [3.38, 8.829, 8.642], [7.637, 2.713, 6.134], [5.548, 9.01, 10.2], [6.627, 2.494, 13.116], [1.472, 2.885, 6.194], [4.317, 2.334, 11.879], [5.568, 9.656, 12.76], [5.869, 8.49, 11.698], [0.607, 7.782, 6.327], [2.321, 5.216, 12.35], [0.201, 0.11, 6.448], [8.686, 8.384, 12.859], [5.921, 4.491, 11.878], [8.067, 5.242, 19.724], [0.066, 2.349, 18.199], [5.188, 4.318, 19.419], [1.792, 2.91, 7.786], [9.182, 0.542, 6.137], [4.978, 5.605, 11.096], [8.781, 0.901, 9.528], [9.522, 5.233, 7.547], [8.032, 1.313, 10.938], [2.112, 2.388, 10.311], [10.381, 8.952, 8.883], [7.81, 1.194, 6.634], [5.103, 0.162, 6.67], [3.623, 8.076, 7.216], [10.171, 1.806, 9.426], [10.303, 3.198, 14.642], [5.194, 0.178, 8.278], [0.514, 9.245, 5.613], [6.644, 5.122, 7.221], [0.252, 3.848, 5.721], [9.777, 5.136, 5.96], [9.65, 4.578, 14.005], [1.815, 3.795, 12.934], [8.309, 4.967, 5.238], [0.202, 1.922, 21.746], [5.376, 8.475, 23.952], [5.377, 5.756, 23.767], [1.879, 7.011, 25.349], [1.878, 5.757, 23.767], [9.481, 7.311, 16.514], [6.746, 8.694, 18.768], [5.374, 1.755, 25.34], [6.779, 8.001, 16.929], [3.624, 0.462, 25.705], [1.151, 8.604, 15.894], [7.125, 9.593, 24.238], [0.126, 4.348, 24.255], [1.873, 3.23, 23.958], [1.809, 0.863, 21.573], [7.122, 2.902, 25.775], [8.873, 1.755, 25.343], [8.876, 3.234, 23.962], [0.019, 7.126, 21.569], [4.215, 3.284, 16.067], [7.254, 4.272, 22.053], [7.125, 8.157, 25.771], [1.869, 0.507, 23.754], [8.88, 5.762, 23.773], [8.872, 0.508, 23.754], [1.878, 8.477, 23.951], [8.338, 2.21, 20.192], [0.124, 2.902, 25.776], [5.374, 0.504, 23.753], [9.104, 10.317, 20.04], [3.626, 4.345, 24.247], [1.732, 5.713, 21.56], [2.754, 2.068, 15.108], [1.254, 3.781, 18.69], [3.627, 8.159, 25.77], [10.274, 8.661, 20.394], [3.809, 3.339, 20.651], [9.344, 6.191, 18.445], [0.379, 7.769, 18.672], [3.379, 4.512, 22.142], [5.377, 7.009, 25.35], [5.208, 7.459, 19.302], [0.322, 5.746, 14.365], [2.912, 3.74, 17.479], [7.122, 0.461, 25.71], [3.629, 5.714, 25.722], [2.654, 4.972, 19.789], [0.111, 9.894, 22.07], [8.422, 7.847, 19.523], [3.627, 9.594, 24.234], [7.793, 5.565, 17.241], [1.649, 9.867, 19.874], [7.127, 5.714, 25.728], [2.189, 2.351, 19.986], [8.877, 8.48, 23.96], [0.232, 4.495, 22.226], [9.034, 0.931, 21.716], [5.376, 3.229, 23.956], [0.134, 5.715, 25.73], [1.872, 1.755, 25.342], [7.074, 10.434, 22.067], [6.966, 3.719, 20.221], [9.043, 1.228, 18.472], [0.349, 5.208, 17.212], [0.128, 9.596, 24.236], [0.121, 0.46, 25.711], [8.879, 7.012, 25.356], [3.67, 8.628, 20.128], [7.126, 4.348, 24.252], [5.622, 2.118, 20.692], [3.624, 2.903, 25.771], [0.131, 8.158, 25.769], [7.901, 2.261, 17.186], [4.542, 3.864, 14.129], [9.075, 5.526, 21.63], [0.76, 6.56, 15.978], [8.335, 5.149, 14.714], [2.93, 8.165, 18.283], [3.628, 1.738, 21.992], [4.019, 5.842, 18.315], [2.152, 1.041, 12.593], [5.43, 1.745, 16.376], [4.839, 5.237, 16.394], [0.621, 0.52, 14.645], [4.162, 6.588, 14.939], [2.838, 7.323, 21.205], [3.517, 4.98, 11.28], [7.555, 6.622, 15.763], [7.162, 0.48, 13.052], [7.901, 3.437, 11.409], [1.472, 9.379, 17.866], [0.094, 5.137, 19.739], [2.613, 6.346, 16.302], [9.01, 9.95, 13.146], [5.995, 6.638, 14.566], [5.291, 0.518, 21.646], [8.417, 7.952, 14.407], [5.376, 9.907, 20.034], [2.62, 10.098, 15.024], [9.487, 9.686, 15.422], [3.674, 9.806, 21.941], [1.292, 2.196, 13.995], [5.096, 7.05, 11.792], [9.416, 4.301, 12.461], [10.149, 10.207, 17.481], [2.983, 6.138, 13.534], [3.891, 8.383, 15.034], [7.559, 0.405, 15.27]]}, "structure_after_r2SCAN": {"cell_angstrom": [10.5, 10.5, 31.0], "elements": "Si O O Si O O O O O O O O O O Si O O O O Si O Si O Si O O O Si O O Si O Si Si O O O O O Si O O Si Si Si Si Si O O O O O O Si Si O O O Si Si Si Si O O O O O O Si Si O O O O O Hf O O Hf Hf O O O Hf Hf O Hf O Hf O O Hf O O O O O O O O O O Hf Hf O Hf O Hf Hf Hf O O Hf O O O O O O O O Hf O O O O O O Hf O O Hf O Hf Hf O Hf O Hf Hf Hf O O O O O Tm Nb O O O Tm O O O O Nb O O Nb Tm Tm Nb O O O O Nb O O Tm Tm O Nb O O O O O O", "tags": "011000001100101101111111010100100110011011101011111001101100001100000110122221121212221222111222221221211121111121112211121121211222111122212122111111111111111111111111111111111111", "positions_angstrom": [[5.218, 5.362, 7.989], [1.277, 6.068, 11.492], [8.211, 4.149, 9.547], [4.324, 3.213, 6.1], [1.137, 1.319, 5.916], [6.629, 0.207, 6.118], [0.399, 10.289, 8.07], [4.559, 6.758, 7.43], [0.41, 4.227, 9.521], [2.387, 0.011, 16.999], [2.836, 3.386, 5.458], [2.194, 7.564, 6.646], [0.74, 8.292, 10.079], [7.838, 1.337, 8.235], [0.982, 2.753, 9.22], [9.565, 6.354, 9.974], [4.456, 1.588, 6.228], [9.079, 9.748, 9.551], [7.414, 8.034, 11.775], [6.73, 0.95, 16.516], [5.406, 5.502, 9.568], [4.424, 9.813, 9.406], [3.604, 0.194, 10.471], [5.21, 3.209, 12.842], [0.028, 6.51, 5.497], [6.89, -0.124, 17.779], [10.154, 7.907, 7.651], [0.142, 7.034, 10.948], [5.563, 3.87, 5.224], [4.366, 4.037, 7.522], [3.018, 1.454, 11.288], [4.326, 9.26, 6.277], [7.028, 4.199, 5.926], [9.504, 4.961, 9.125], [9.942, 7.574, 12.289], [3.38, 8.829, 8.642], [7.637, 2.713, 6.134], [5.559, 8.944, 10.15], [6.599, 2.441, 13.105], [1.472, 2.885, 6.194], [4.301, 2.266, 11.886], [5.518, 9.551, 12.712], [5.826, 8.397, 11.648], [0.607, 7.782, 6.327], [2.268, 5.128, 12.316], [0.201, 0.11, 6.448], [8.619, 8.287, 12.815], [5.854, 4.449, 11.898], [7.873, 5.078, 19.594], [-0.188, 2.298, 18.226], [4.952, 4.228, 19.371], [1.792, 2.91, 7.786], [9.182, 0.542, 6.137], [4.912, 5.536, 11.083], [8.78, 0.887, 9.518], [9.522, 5.233, 7.547], [8.022, 1.281, 10.924], [2.119, 2.333, 10.288], [10.381, 8.952, 8.883], [7.81, 1.194, 6.634], [5.103, 0.162, 6.67], [3.623, 8.076, 7.216], [10.169, 1.785, 9.427], [10.229, 3.127, 14.614], [5.194, 0.178, 8.278], [0.514, 9.245, 5.613], [6.644, 5.122, 7.221], [0.252, 3.848, 5.721], [9.777, 5.136, 5.96], [9.624, 4.506, 13.934], [1.747, 3.708, 12.881], [8.309, 4.967, 5.238], [-0.118, 1.864, 21.653], [5.054, 8.459, 23.9], [5.055, 5.74, 23.716], [1.557, 6.994, 25.298], [1.556, 5.741, 23.716], [9.363, 7.222, 16.448], [6.578, 8.581, 18.785], [5.052, 1.739, 25.289], [6.696, 7.768, 16.998], [3.302, 0.446, 25.654], [1.01, 8.545, 15.841], [6.803, 9.577, 24.186], [-0.196, 4.332, 24.204], [1.551, 3.214, 23.907], [1.515, 0.842, 21.534], [6.801, 2.886, 25.723], [8.551, 1.739, 25.292], [8.554, 3.217, 23.911], [-0.214, 7.101, 21.542], [4.083, 3.18, 16.065], [6.952, 4.263, 21.98], [6.803, 8.141, 25.72], [1.547, 0.49, 23.703], [8.558, 5.745, 23.722], [8.551, 0.492, 23.703], [1.556, 8.461, 23.9], [8.029, 2.078, 20.124], [-0.198, 2.886, 25.725], [5.052, 0.488, 23.702], [8.784, 10.177, 19.964], [3.304, 4.329, 24.196], [1.435, 5.649, 21.492], [2.644, 1.999, 15.08], [1.062, 3.709, 18.629], [3.305, 8.142, 25.718], [10.058, 8.601, 20.344], [3.564, 3.284, 20.64], [9.181, 6.093, 18.388], [0.178, 7.734, 18.607], [3.073, 4.469, 22.097], [5.055, 6.993, 25.299], [5.015, 7.383, 19.306], [0.275, 5.673, 14.319], [2.725, 3.637, 17.422], [6.801, 0.444, 25.659], [3.307, 5.698, 25.671], [2.43, 4.896, 19.732], [-0.19, 9.858, 22.007], [8.231, 7.665, 19.574], [3.305, 9.577, 24.182], [7.79, 5.331, 17.069], [1.401, 9.843, 19.825], [6.805, 5.698, 25.676], [1.952, 2.295, 19.952], [8.555, 8.464, 23.908], [-0.112, 4.494, 22.165], [8.733, 0.826, 21.653], [5.054, 3.213, 23.904], [-0.188, 5.698, 25.679], [1.551, 1.739, 25.29], [6.78, 10.352, 22.044], [6.72, 3.636, 20.175], [8.808, 1.147, 18.428], [0.231, 5.142, 17.165], [-0.194, 9.579, 24.184], [-0.201, 0.444, 25.659], [8.557, 6.996, 25.304], [3.462, 8.55, 20.102], [6.804, 4.331, 24.201], [5.36, 2.056, 20.687], [3.302, 2.887, 25.72], [-0.191, 8.142, 25.718], [7.714, 2.104, 17.075], [4.486, 3.768, 14.144], [8.75, 5.579, 21.56], [0.656, 6.496, 15.946], [8.266, 5.096, 14.536], [2.733, 8.117, 18.259], [3.34, 1.691, 21.97], [3.81, 5.777, 18.294], [2.117, 0.963, 12.558], [5.245, 1.578, 16.293], [4.7, 5.14, 16.4], [0.52, 0.437, 14.572], [4.071, 6.487, 14.948], [2.562, 7.258, 21.134], [3.459, 4.893, 11.236], [7.484, 6.491, 15.693], [7.103, 0.403, 12.971], [7.843, 3.411, 11.396], [1.277, 9.339, 17.857], [-0.082, 5.112, 19.689], [2.501, 6.288, 16.293], [8.938, 9.852, 13.097], [5.894, 6.506, 14.552], [4.994, 0.457, 21.618], [8.305, 7.861, 14.351], [5.144, 9.848, 20.003], [2.516, 10.004, 15.003], [9.393, 9.587, 15.365], [3.381, 9.766, 21.88], [1.202, 2.11, 13.94], [5.008, 6.99, 11.759], [9.46, 4.192, 12.382], [9.962, 10.152, 17.428], [2.938, 6.013, 13.524], [3.81, 8.285, 15.058], [7.401, 0.254, 15.19]]}, "notes_on_the_results": {"known_limit": "Where our DFT code holds a lanthanide's 4f shell in the core, it uses pslibrary's PAW files with an added f projector. That projector was set by agreement with VASP, so a repeat in VASP isn't wholly independent. "}, "run_times": ["melt and quench of 2 cells with the learned potential PET-MAD, 64 runs (180 atoms): 2,581 to 5,042 s each on 4 vCPUs (AMD EPYC, Intel Xeon).", "r²SCAN relaxation in our DFT code, 128 runs (180 atoms): 157 to 736 s each on 16 vCPUs (AMD EPYC, Intel Xeon).", "HSE06 single point in our DFT code, 4 runs (180 atoms): 952 to 1,019 s each on 16 vCPUs (AMD EPYC)."]}